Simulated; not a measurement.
{"subject": "Diffusion of one Ga adatom on Cu(111)", "series": ["Adatoms on Cu(111), in which the adatom changes", "Ga adatoms on metals' close-packed faces, in which the substrate's metal changes"], "substrate": "The cell has Cu₆₄ and one adatom, in 10.07 × 10.07 Å at 60°, and is 21.7 Å high. It was cut from the fcc crystal (a = 3.561 Å in r²SCAN+rVV10), with close-packed rows along x, and its lowest 32 atoms are held. The clean slab was relaxed in each semilocal method, also from one random shake, which found nothing lower by over 0.02 eV. No other reconstruction was tried, whatever the real face does.", "method": {"r²SCAN+rVV10": "Plane-wave PAW in the DFT code, with a cutoff of 450 eV (the middle of a smooth one), 3 × 3 k-points centred on Γ, Gaussian smearing of 0.15 eV extrapolated to zero, and a dipole correction. Sites and saddles were run without spin, unless a test of each found a lower magnetic state. Each site and saddle is converged to 0.03 eV/Å on DFT's own forces, and each saddle's DFT curvature along its path is negative or nearly zero, unless a doubt says otherwise. Forces had an SCF tolerance of 1e-6 eV an atom, which is looser than the default. Each energy had the default, and the program's search for lower electronic states.", "PBEsol": "Converged in the same way at its own lattice constant (+0.1%), with a cutoff of 420 eV. Its points began at r²SCAN+rVV10's, and it had no search of its own for other sites or paths.", "RPBE": "Converged in the same way at its own lattice constant (+3.2%), with a cutoff of 420 eV. Its points began at r²SCAN+rVV10's, and it had no search of its own for other sites or paths.", "search": "The learned potential PET-MAD-S v1.6.0, corrected to this case's 13 r²SCAN+rVV10 points, proposed the structures. From 6 unlike places it found 2 sites and traced 1 path between sites, and 4 exchanges with one surface atom, of which DFT followed the lowest if it came within about 0.6 eV of the hops. Every energy here is DFT's, but which sites a saddle joins, and the stability of each point in other directions, rest on that corrected potential. An exchange that DFT didn't follow can still end far below the adatom's lowest site.", "left_out": "The energies have no zero-point or thermal part, and no spin–orbit coupling. The cell is neutral, and the surface has no defects but those named."}, "known_errors": ["Against 87 measured barriers on flat faces, mostly of metals, r²SCAN+rVV10's median error is 26% (0.08 eV), more often too high than too low, which misses our mark of 20%. Between cases that share an adatom or a substrate and differ by over 0.1 eV, it has the right order in 169 of 186 pairs, with a mean error of 47% of the mean difference. The measurements have errors too, and those of different laboratories sometimes differ severalfold. On the 67 that all three have, the median errors are 25% in r²SCAN+rVV10, 26% in PBEsol and 19% in RPBE.", "Against 26 measured adsorption energies of metal atoms, nearly all on metals, r²SCAN+rVV10's median error is 26% (0.53 eV; always guessing the measured median gives 15%), and it binds too strongly in 21. That misses our mark of 10%.", "A harder search from other starts, begun on another potential, was made for 24 random cases of this sort. It changed none of 31 barriers by over 0.03 eV, and 2 more had a value in only one of the searches. Rearranged structures are only met by chance, and it met one over 0.1 eV below the usual search's lowest in 1 of those cases. In one its lowest site was 1.6 eV (20%) higher.", "In 15 random cases on flat metals, two more layers with a finer k-mesh and more vacuum changed barriers by a mean of 0.01 eV (2% of their mean size) and at most 0.03 eV, and adsorption energies by a mean of 0.04 eV (1% or less of their mean size) and at most 0.14 eV. In 1 case the larger cell gave no barrier. In one more the two cells' lowest sites were unlike structures, 2.8 eV apart.", "In 11 random cases on flat metals, a wider cell changed barriers by a mean of 0.01 eV (3% of their mean size) and at most 0.07 eV, and adsorption energies by a mean of 0.04 eV (1% of their mean size) and at most 0.11 eV. In one more the two cells' lowest sites were unlike structures, 1.1 eV apart."], "meanings": "An adsorption energy is from the clean slab and the free atom, and is negative where the atom binds. A barrier for hopping is the highest saddle on the lowest route that was found from the adatom's lowest site to a copy of it, less that site's energy. A structure counts as rearranged, and not as a site, if an atom of the slab has left its place, or if the adatom lies over 2 Å below where it would touch the slab from above (by covalent radii).", "energies_eV": {"barrier for hopping, in the easiest direction": {"r²SCAN+rVV10": 0.054, "PBEsol": 0.053, "RPBE": 0.038}, "adsorption energy": {"r²SCAN+rVV10": -3.016, "PBEsol": -3.064, "RPBE": -2.291}}, "agreement_between_methods": ["The barrier for hopping spans 0.016 eV among these 3 methods, or 33% of their mean size.", "The adsorption energy spans 0.773 eV among these 3 methods, or 28% of their mean size.", "They agree on the sign of each energy that more than one of them gives."], "rates_per_second": {"about": "At 25, 100, 250 and 400 °C, for crossing one copy of that saddle from the site that its barrier counts from, by transition-state theory with no tunnelling or recrossing. Every method takes r²SCAN+rVV10's prefactors, which treat the adatom alone, on a held slab, as a quantum harmonic oscillator. The prefactors haven't been checked against measurements, and an error of 0.1 eV in a barrier changes a rate 49-fold at 25 °C and 5.6-fold at 400 °C.", "hopping, in the easiest direction": {"prefactor": "1.4e12, 1.4e12, 1.4e12, 1.4e12 (from vibrations of 1.9, 1.9 and 4.1 THz at the site, and 2.5 and 4.1 THz across the saddle)", "note": "The barrier is under 3 kT from 25 °C in r²SCAN+rVV10, PBEsol and RPBE. The motion is then no longer by separate hops, and the rate is only a scale.", "r²SCAN+rVV10": "1.7e11, 2.7e11, 4.3e11, 5.6e11", "PBEsol": "1.8e11, 2.7e11, 4.4e11, 5.7e11", "RPBE": "3.2e11, 4.4e11, 6.1e11, 7.4e11", "fastest_over_slowest": "1.9, 1.6, 1.4, 1.3"}}, "routes_in_r²SCAN+rVV10": {"barrier for hopping, in the easiest direction": "Routes of this height span the whole plane. On the corrected potential one of them has 2 moves, of 1.5 and 1.5 Å, and advances by (2.5, 0.0) Å."}, "sites_and_saddles_in_r²SCAN+rVV10": {"lowest site": {"place": "an fcc hollow (above no atom of the second layer)", "nearest_neighbours_A": "3 Cu at 2.46", "height_over_the_clean_slab's_outermost_atom_A": 1.95, "most_displaced_atom_of_the_slab": "Cu, by 0.03 Å", "adatom's_Bader_charge_e": 0.31, "adatom's_Hirshfeld_moment_muB": 0.0, "change_in_the_work_function_eV": -0.28, "atoms_around_the_adatom_A": "Ga 0.00 0.00 0.00; Cu -1.28 -0.74 -1.96; Cu 0.00 1.48 -1.96; Cu 1.28 -0.74 -1.96; Cu -2.52 1.45 -1.94; Cu 0.00 -2.91 -1.94; Cu 2.52 1.45 -1.94"}, "saddle of the hop": {"energy_over_the_lowest_site_eV": 0.054, "place": "a bridge", "nearest_neighbours_A": "2 Cu at 2.40, 1 Cu at 2.84", "height_over_the_clean_slab's_outermost_atom_A": 1.97, "most_displaced_atom_of_the_slab": "Cu, by 0.07 Å", "adatom's_Bader_charge_e": 0.32, "adatom's_Hirshfeld_moment_muB": 0.0, "change_in_the_work_function_eV": -0.29, "adatom's_rough_share_of_the_motion_along_the_path": 0.98, "atoms_around_the_adatom_A": "Ga 0.00 0.00 0.00; Cu -1.31 0.07 -2.01; Cu 1.31 0.07 -2.01; Cu 0.00 -2.09 -1.92; Cu 0.00 2.23 -1.93; Cu -2.53 -2.11 -1.96; Cu 2.53 -2.11 -1.96; Cu -2.53 2.26 -1.96; Cu 2.53 2.26 -1.96; Cu 0.00 -0.65 -4.00"}, "other site 1": {"energy_over_the_lowest_site_eV": 0.026, "place": "an hcp hollow (above an atom of the second layer)", "nearest_neighbours_A": "3 Cu at 2.46", "height_over_the_clean_slab's_outermost_atom_A": 1.96, "most_displaced_atom_of_the_slab": "Cu, by 0.03 Å", "adatom's_Bader_charge_e": 0.32, "adatom's_Hirshfeld_moment_muB": 0.0, "change_in_the_work_function_eV": -0.28, "atoms_around_the_adatom_A": "Ga 0.00 0.00 0.00; Cu 0.00 -1.48 -1.96; Cu 1.28 0.75 -1.96; Cu -1.29 0.75 -1.96; Cu 2.52 -1.45 -1.95; Cu -2.52 -1.45 -1.95; Cu 0.00 2.91 -1.95; Cu 0.00 0.00 -4.00"}}, "clean_surface": {"work_function_eV": {"r²SCAN+rVV10": 4.93, "PBEsol": 4.93, "RPBE": 4.6}, "top_layer's_d_band_centre_from_the_Fermi_level_eV": {"r²SCAN+rVV10": {"Cu": -2.63}}}, "free_atom": {"moment_muB": {"r²SCAN+rVV10": 1.0, "PBEsol": 1.0, "RPBE": 1.0}}, "run_times": ["r²SCAN+rVV10 relaxation of a bulk metal in the DFT code (1 atoms): 8 s on 8 vCPUs (AMD EPYC).", "r²SCAN+rVV10 relaxation of a clean slab (64 atoms): 268 s on 16 vCPUs (AMD EPYC).", "search for sites and paths on the learned potential PET-MAD-S v1.6.0 (65 atoms): 214 s on 8 vCPUs (AMD EPYC).", "r²SCAN+rVV10 single points that steer the search in the DFT code, 2 runs (65 atoms): 11 to 14 s each on one H100.", "search for sites and paths on the learned potential PET-MAD-S v1.6.0, corrected to the DFT points so far, 3 runs (65 atoms): 97 to 342 s each on 8 vCPUs (AMD EPYC, Intel Xeon).", "r²SCAN+rVV10 points that settle a minimum, and its search for lower states, in the DFT code, 3 runs (65 atoms): 39 to 56 s each on one H100.", "r²SCAN+rVV10 points that settle a saddle, and its search for lower states, in the DFT code (65 atoms): 46 s on one H100.", "r²SCAN+rVV10 single point of a clean slab, with the search for lower states, in the DFT code (64 atoms): 239 s on 16 vCPUs (AMD EPYC).", "r²SCAN+rVV10 states of a free atom in the DFT code (1 atoms): 423 s on 8 vCPUs (Intel Xeon).", "r²SCAN+rVV10 single points for the adatom's vibrations in the DFT code, 2 runs (65 atoms): 19 to 22 s each on one H100.", "PBEsol relaxation of a bulk metal in the DFT code (1 atoms): 7 s on 8 vCPUs (AMD EPYC).", "PBEsol relaxation of a clean slab, 2 runs (64 atoms): 11 to 136 s each on 16 vCPUs (AMD EPYC).", "PBEsol single point of a clean slab, with the search for lower states, in the DFT code (64 atoms): 141 s on 16 vCPUs (AMD EPYC).", "PBEsol states of a free atom in the DFT code (1 atoms): 41 s on 8 vCPUs (AMD EPYC).", "PBEsol points that settle a minimum, and its search for lower states, in the DFT code, 2 runs (65 atoms): 23 to 31 s each on one H100.", "PBEsol points that settle a saddle, and its search for lower states, in the DFT code (65 atoms): 26 s on one H100.", "RPBE relaxation of a bulk metal in the DFT code (1 atoms): 6 s on 8 vCPUs (AMD EPYC).", "RPBE relaxation of a clean slab, 2 runs (64 atoms): 14 to 157 s each on 16 vCPUs (AMD EPYC).", "RPBE single point of a clean slab, with the search for lower states, in the DFT code (64 atoms): 157 s on 16 vCPUs (AMD EPYC).", "RPBE states of a free atom in the DFT code (1 atoms): 42 s on 8 vCPUs (AMD EPYC).", "RPBE points that settle a minimum, and its search for lower states, in the DFT code, 2 runs (65 atoms): 24 to 30 s each on one H100.", "RPBE points that settle a saddle, and its search for lower states, in the DFT code (65 atoms): 30 s on one H100."]}